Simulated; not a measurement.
{"formula": "ZrTi2Sb", "space_group": "Cmcm", "property": "magnetic ordering temperature, exchange couplings and magnons", "method": {"name": "r²SCAN linear response, with a classical Monte Carlo", "program": "The DFT code and UppASD 6.0.2"}, "notes": ["The spins are turned slightly, with all the electrons free to relax, and the energy is mapped on E = −Σ J e·e over pairs of unit vectors, so a positive J favours parallel spins.", "The Curie–Weiss temperature is much rougher than an ordering temperature, and can have the wrong sign where couplings compete.", "A coupling's neighbours are the number of such pairs that an atom of its first site has, on average.", "An element's sites are numbered as they come in the structure.", "The values leave out spin–orbit coupling.", "The remaining notes are on the crystal's structure and ground state.", "r²SCAN can give a metal moments that are too large, or that the real one lacks, and can choose the wrong order."], "caution": "Some of these results are doubtful; see the notes after them.", "values": {"neel_temperature_K": 193, "mean_field_temperature_K": 414, "curie_weiss_temperature_K": -268, "model_keeps_the_order": true, "magnon_bandwidth_meV": null, "mean_spins_with_what_they_induce_μB": {"Ti1": 0.81, "Ti2": 0.76}, "chief_couplings": [{"pair": "Ti1–Ti2", "distance_Å": 2.8, "neighbours": 4, "spins": "parallel", "J_meV": 9.2}, {"pair": "Ti1–Ti2", "distance_Å": 2.94, "neighbours": 2, "spins": "opposed", "J_meV": -24.3}, {"pair": "Ti1–Ti2", "distance_Å": 8.94, "neighbours": 4, "spins": "opposed", "J_meV": -0.34}, {"pair": "Ti2–Ti2", "distance_Å": 2.94, "neighbours": 2, "spins": "opposed", "J_meV": -22.0}, {"pair": "Ti2–Ti2", "distance_Å": 3.96, "neighbours": 4, "spins": "parallel", "J_meV": -6.2}, {"pair": "Ti1–Ti1", "distance_Å": 2.95, "neighbours": 2, "spins": "opposed", "J_meV": -27.8}, {"pair": "Ti1–Ti1", "distance_Å": 3.96, "neighbours": 4, "spins": "parallel", "J_meV": -7.3}, {"pair": "Ti1–Ti1", "distance_Å": 5.61, "neighbours": 4, "spins": "parallel", "J_meV": 2.3}]}, "structure": {"cell": {"a": 3.961, "b": 20.368, "c": 3.966}, "sites": [["Zr", "4c", 0, 0.1987, 0.25], ["Ti", "4c", 0, 0.5535, 0.25], ["Ti", "4c", 0, 0.9469, 0.25], ["Sb", "4c", 0, 0.344, 0.25]], "relaxed_in": "r²SCAN", "starting_structure": "a calculated one from the Alexandria database"}, "ground_state": {"method": "r²SCAN", "program": "dft", "energy_above_hull_meV_per_atom": 0, "magnetic_order": "antiferromagnetic"}, "notes_on_the_results": {"notes": ["The state that began with all its spins parallel has moments of quite other sizes, and lies 28 meV per spin above this order in r²SCAN, which is far less than in the model. So its spins don't follow the model, and none of these values can be relied on.", "In this calculation it is a metal.", "All of one atom's couplings add up to: Ti1 +111, Ti2 +101 meV. In such a sum each counts as positive where it favours this order. The model fades them out between 12 and 24 Å, and each sum is of the faded ones, though the chief couplings are given whole. In the model, parallel spins lie 87 meV per spin above this order, with the structure held.", "Cooled in UppASD, the model ends in another collinear order, 0.43 meV per spin below this order. That gain is only 0.8% of the cooled state's energy. In that state the Ti1–Ti2 pairs at 8.94 Å that are opposed in this order have a mean cosine of +1.00, and the Ti1–Ti2 pairs at 11.79 Å that are parallel in this order have a mean cosine of −1.00. It differs only in how its layers are stacked, so it counts as the same. But the DFT code, with all the couplings that its k-mesh gives and none faded out, warned that the order is unstable. So it is doubtful that the order holds, though the model keeps it.", "In one direction its order has next to no stiffness, since its layers or chains are hardly coupled or since couplings cancel, and a lone layer or chain of such spins never quite orders. So the Monte Carlo's figure is only an estimate: the temperature at which the order spreads across the finite sample that was simulated, or across one of its layers. Whether and where the real crystal orders would depend on its anisotropy and on quantum fluctuations, which are left out. Couplings that oppose this order cancel 36% of those that favour it. The Monte Carlo's figure is sensitive to errors in that share.", "Since this order isn't stable in the model, it has no magnons.", "The response is on a k-mesh of 800 points, with a smearing of 0.1 eV.", "Moments this small change their size as they turn, which the model leaves out, so the temperatures may be wrong by a factor of two or more.", "A metal's distant couplings converge slowly. In our test on 142 metals of up to 16 atoms, by the force theorem, a k-mesh 1.5 times as fine, with the couplings faded out by 36 Å, changed the mean-field temperature by a median 1%. It changed those stiffnesses and magnon speeds that we would give as values by a median 3%, and one in ten by over 14%, and it reversed the order's stability against small turns in 9 of the metals."]}, "run_times": {"this_property": ["r²SCAN single point (8 atoms, 100 k-points, spin-polarised, light settings): 14 s on 4 vCPUs (AMD EPYC).", "r²SCAN single point with exchange couplings (8 atoms, 800 k-points, spin-polarised): 6.9 min on 16 vCPUs (Intel Xeon).", "UppASD, classical Heisenberg Monte Carlo temperature scan with the model's ground state (4 spins and 2,992 couplings per cell, supercells of some thousands of spins): 13 min on 4 vCPUs (AMD EPYC).", "Together these used 2.7 vCPU-hours."]}}